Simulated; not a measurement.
{"formula": "MnFeCoSb", "space_group": "F-43m", "property": "magnetic moments under pressure", "method": {"name": "r²SCAN, from cells of slightly less and more volume with the shape and atoms relaxed, at 0 K", "program": "dft", "known_error": "In our tests of r²SCAN on three strongly magnetic metals, the net moment's fall with pressure was within 12% of the measured one in two of them, but three times too small in YFe₂, and in 29 crystals whose d ln m/d ln V was 1 or more, another meta-GGA found no magnetic order in half, and typically differed by a factor of two in the rest."}, "notes": ["The values leave out spin–orbit coupling.", "The remaining notes are on the crystal's structure and ground state.", "r²SCAN puts the magnetic metals Cr, Fe and Co too low in energy beside many of their compounds, so one that has been made can seem unstable, most of all where that element is among its competing phases.", "r²SCAN can give a metal moments that are too large, or that the real one lacks, and can choose the wrong order."], "caution": "The crystal's structure or ground state is in some doubt; see the notes after the results.", "structure": {"cell": {"a": 5.935}, "sites": [["Mn", "4a", 0, 0, 0], ["Fe", "4c", 0.25, 0.25, 0.25], ["Co", "4d", 0.75, 0.75, 0.75], ["Sb", "4b", 0.5, 0.5, 0.5]], "relaxed_in": "r²SCAN", "starting_structure": "a calculated one from the Open Quantum Materials Database"}, "values": {"log_moment_slope_with_log_volume": 0.4, "hydrostatic_bulk_modulus_GPa": 183}, "ground_state": {"method": "r²SCAN", "program": "dft", "energy_above_hull_meV_per_atom": 242, "magnetic_order": "ferromagnetic"}, "notes_on_the_results": {"notes": ["With 2% less and more volume (steps of 0.02 in ln V), and the shape and atoms relaxed, in the same magnetic order, the pressure changes by +3.86 and −3.47 GPa, which is a bulk modulus of 183 GPa.", "The integral of the spin density's size, which is 1.45 μB per atom, changes by −0.76% when squeezed and by +0.84% when stretched, so d ln m/d ln V is 0.40. The net moment changes by −0.010 and +0.010 μB per formula unit.", "The remaining notes are on the crystal's structure and ground state.", "A non-collinear magnetic order, of which none was calculated, is likely to be lower."]}, "run_times": {"this_property": ["r²SCAN relaxation in a fixed cell, 3 runs (4 atoms, 16×16×16 k-mesh, spin-polarised, 1 step): 10 to 11 s each on 16 vCPUs (Intel Xeon), summing to 31 s."]}}